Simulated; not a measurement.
{"formula": "Fe3Co", "space_group": "Cmcm", "property": "relaxed structure and formation energy", "method": {"name": "r²SCAN", "program": "dft", "known_error": "On magnetic metals in our tests, it missed measured formation enthalpies by 0.08 eV per atom and volumes by 2% on average. Its competing phases and elements may have used one too. Put on one zero, their energies agreed within 0.13 meV per atom in nine of ten, but about one magnetic run in fifty ended in another state."}, "notes": ["A learned potential took the relaxation's first steps, and DFT finished it. No distortion of lower symmetry was looked for, except any that an order of spins or orbitals brings, so the crystal may be unstable against one.", "The hull is built from a list of measured and predicted phases of these elements, in the same method. Most of those were relaxed by a learned potential and then loosely by DFT, which in a few left the potential's cell as it was.", "In our tests the cohesive energies of 22 transition metals missed by 0.4 eV per atom on average, and a compound carries its elements' errors in proportion.", "The states at the Fermi level are averaged over about 0.1 eV.", "A label such as Fe1 counts that element's sites, in the structure's order.", "The formation energy is relative to ferromagnetic bcc Fe and ferromagnetic fcc Co (lower in r²SCAN than its usual form).", "r²SCAN puts the magnetic metals Cr, Fe and Co too low in energy beside many of their compounds, so one that has been made can seem unstable, most of all where that element is among its competing phases. In our tests, the formation energies of CoSb, Co₂P, Zr₂Co, HfCo₂, FeGe, FeSi and Cr₃Si lay about 0.1 to 0.2 eV per atom above measured ones, but those of Pt's alloys with Cr or Fe (CrPt₃, FePt, FePt₃ and Fe₃Pt) lay about as far below.", "r²SCAN can give a metal moments that are too large, or that the real one lacks, and can choose the wrong order."], "structure": {"cell": {"a": 5.696, "b": 8.019, "c": 4.012}, "sites": [["Fe", "4c", 0, 0.1221, 0.25], ["Fe", "8g", 0.2477, 0.3746, 0.25], ["Co", "4c", 0, 0.6261, 0.25]], "relaxed_in": "r²SCAN", "before_relaxation": {"source": "a calculated one from the Alexandria database", "space_group": "Cmcm", "cell": {"a": 5.713, "b": 8.06, "c": 4.022}, "sites": [["Fe", "4c", 0, 0.1237, 0.25], ["Fe", "8g", 0.2492, 0.375, 0.25], ["Co", "4c", 0, 0.6257, 0.25]]}}, "values": {"formation_energy_eV_per_atom": -0.125, "energy_above_hull_meV_per_atom": 6, "cohesive_energy_eV_per_atom": 4.81, "band_gap_eV": 0.0, "states_at_fermi_level_per_eV_per_atom": 0.3, "unenhanced_sommerfeld_coefficient_mJ_per_K2_per_mol_of_atoms": 0.71, "density_g_per_cm3": 8.21, "volume_Å3_per_atom": 11.45, "magnetic_order": "ferromagnetic", "kind_of_order_is_decided_in_this_method": true, "net_moment_μB_per_formula_unit": 9.76, "dimensions_of_bonding": 3, "is_polar": false, "nearest_neighbours_Å": {"Fe–Co": 2.45, "Fe–Fe": 2.45}, "neighbours": {"Fe1": "10 Fe (2 at 2.45, 6 at 2.47 and 2 at 2.80 Å) and 4 Co at 2.85 Å", "Fe2": "10 Fe (4 at 2.45 to 2.47 and 6 at 2.82 to 2.87 Å) and 4 Co (2 at 2.45 and 2 at 2.46 Å)", "Co": "12 Fe (4 at 2.45, 4 at 2.46 and 4 at 2.85 Å) and 2 Co at 2.85 Å"}, "lowest_mixture_of_other_formulas": [{"formula": "Fe5Co2", "space_group": "R-3m", "share_of_atoms": 0.583, "formation_energy_eV_per_atom": -0.146, "structure_is_from": "Alexandria"}, {"formula": "Fe4Co", "space_group": "I4/mmm", "share_of_atoms": 0.417, "formation_energy_eV_per_atom": -0.109, "structure_is_from": "Alexandria"}], "energy_above_that_mixture_meV_per_atom": 6}, "measured": ["Measured on Fe0.75Co0.25 (alloy, Im-3m): saturation moment per atom 2.45 μB (magnetization).", "Measured on Fe3Co (phase not stated): saturation moment per atom 2.5 μB (approximate peak value of Fe-Co alloys near this composition)."], "notes_on_the_results": {"notes": ["Another structure of this formula, one from the Materials Project in space group P4/mmm, lies 1 meV per atom below the crystal, which counts as a tie, and has nearly the same volume."]}, "run_times": {"relaxation_and_ground_state": ["The learned potential PET-OMat, first guess at the structure, which DFT may not use (8 atoms): 11 s on 4 vCPUs (Intel Xeon).", "r²SCAN single point, 10 runs (8 atoms): from 10 s (90 k-points, spin-polarised) to 32 s (490 k-points, spin-polarised, light settings) on 4 vCPUs (AMD EPYC), summing to 3.5 min.", "r²SCAN single point, 13 runs (spin-polarised): from 9 s (16 atoms, 256 k-points, light settings) to 25 s (16 atoms, 486 k-points) on 16 vCPUs, summing to 3.1 min.", "r²SCAN relaxation, 6 runs (spin-polarised): from 13 s (8 atoms, 448 k-points, 6 steps) to 45 s (16 atoms, 486 k-points, 7 steps) on 16 vCPUs, summing to 2.5 min.", "r²SCAN single point, with its SCF unconverged (8 atoms, 490 k-points, spin-polarised, light settings): 3.3 min on 4 vCPUs (AMD EPYC).", "r²SCAN single point, 6 runs (spin-polarised, light settings): from 29 s to 7.4 min (both of those: 16 atoms, 256 k-points) on 16 vCPUs, summing to 17 min.", "r²SCAN single point (8 atoms, 490 k-points, spin-polarised, light settings): 96 s on 4 vCPUs (AMD EPYC).", "r²SCAN single point with band energies (8 atoms, 864 k-points, bands at 347 k-points, spin-polarised): 25 s on 16 vCPUs (AMD EPYC).", "Together these used 6.7 vCPU-hours."]}}